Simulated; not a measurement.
{"formula": "Ba5NbN4F2", "space_group": "Amm2", "property": "electric field gradients and quadrupole couplings", "method": {"name": "r²SCAN", "program": "dft", "known_error": "In our tests on 74 crystals, none a known magnet or with a U, 83 quadrupole couplings lay typically 10% from the measured ones, but small ones can be far off, and in four salts with nearly degenerate d orbitals Fe's Mössbauer splittings were mostly 1.6 to 3 times too large."}, "notes": ["The gradients are for atoms at rest. Vzz is the tensor's principal value of largest size. A coupling is the size of eQVzz/h, for the isotope's tabulated quadrupole moment Q (Stone, IAEA, INDC(NDS)-0833, 2021). A site's number counts its element's sites in the structure's order.", "The gradients are those of the magnetic state, whose order, uneven filling of the orbitals or slight distortion can give a site a gradient or an asymmetry that the structure's symmetry forbids. Where it makes a site's atoms differ, the largest is given. An NQR line leaves out the hyperfine field of that order, which would split it.", "The remaining notes are on the crystal's structure and ground state.", "r²SCAN can choose the wrong magnetic order, or give one to a crystal that really has none."], "caution": "Some of these results are doubtful; see the notes after them.", "values": {"sites": {"Ba1": {"Vzz_1e21_V_per_m2": -18.1, "asymmetry": 0.65, "isotope": "137Ba", "quadrupole_coupling_size_MHz": 103, "highest_NQR_line_MHz": 55.0}, "Ba2": {"Vzz_1e21_V_per_m2": -11.7, "asymmetry": 0.75, "isotope": "137Ba", "quadrupole_coupling_size_MHz": 66.6, "highest_NQR_line_MHz": 36.3}, "Nb": {"Vzz_1e21_V_per_m2": 0.3, "asymmetry": 0.71, "Vzz_axis": "along c", "isotope": "93Nb", "quadrupole_coupling_size_MHz": 2.3, "highest_NQR_line_MHz": 0.367}, "N1": {"Vzz_1e21_V_per_m2": 1.96, "asymmetry": 0.84, "isotope": "14N", "quadrupole_coupling_size_MHz": 0.969, "highest_NQR_line_MHz": 0.929}, "N2": {"Vzz_1e21_V_per_m2": -1.33, "asymmetry": 0.42, "isotope": "14N", "quadrupole_coupling_size_MHz": 0.656, "highest_NQR_line_MHz": 0.56}, "F": {"Vzz_1e21_V_per_m2": -1.55, "asymmetry": 0.37}}}, "structure": {"cell": {"a": 7.869, "b": 10.44, "c": 6.378}, "sites": [["Ba", "2a", 0, 0, 0], ["Ba", "8f", 0.2747, 0.1765, 0.484], ["Nb", "2b", 0.5, 0, 0.9936], ["N", "4c", 0.2981, 0, 0.1745], ["N", "4e", 0.5, 0.1546, 0.8146], ["F", "4d", 0, 0.2356, 0.7636]], "relaxed_in": "r²SCAN", "starting_structure": "a calculated one from the Alexandria database"}, "ground_state": {"method": "r²SCAN", "program": "dft", "energy_above_hull_meV_per_atom": 65, "magnetic_order": "ferromagnetic", "kind_of_order_is_decided_in_this_method": false}, "notes_on_the_results": {"notes": ["By Löwdin's projections, Nb's d orbitals hold 3.56 electrons, and dxy + dx²−y² − (dxz + dyz)/2 − dz² is 0.00, with z along the axis of Vzz. These counts move charge from anions to cations, so they compare only between sites with like neighbours, and to about 0.03 electron. A positive imbalance makes Vzz more positive, but uneven p orbitals, which aren't counted, often outweigh it.", "Where the asymmetry is near 1, Vzz's sign and axis say little.", "The remaining notes are on the crystal's structure and ground state.", "The magnetic order is undecided, since a rougher run with opposed spins, which are slight within the atomic spheres, ended near or below parallel spins and wasn't followed up.", "In r²SCAN, a gap as narrow as this crystal's is often half the real one, or less."]}, "run_times": {"this_property": ["r²SCAN single point with electric field gradients (12 atoms, 144 k-points, spin-polarised): 88 s on 4 vCPUs (AMD EPYC).", "r²SCAN single point (12 atoms, 144 k-points, spin-polarised): 86 s on 4 vCPUs (AMD EPYC).", "Together these used 12 vCPU-minutes."]}}